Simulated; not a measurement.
{"material": "amorphous Sc₂Si₂O₇ on GaN", "family": "amorphous insulators on GaN and silicon carbide", "design": {"channel": "GaN", "host": "Si", "guest": "Sc", "share": 0.5, "nitrogen": 0}, "what": "one periodic stack of amorphous Sc₂Si₂O₇ and GaN(0001), with two interfaces", "formula": "Ga120Sc22H18N120O86Si22", "method": "Quenched from the melt with the learned potential PET-MAD, and partly relaxed in r²SCAN with the channel's inner planes held. The barriers use this stack's line-up, HSE06 edges for the channel, and dielectric-dependent PBE0 edges for the vibrating glass. The channel is two mirrored halves, whose backs are capped with hydrogen and face each other across a gap.", "check_against_measurements": {"summary": "Barriers for holes were compared with 18 photoemission values from three groups, mostly of simple oxides on GaN. A change of insulator within one group's values was 0.63 eV off, against 1.03 eV for predicting no change, but among the metal oxides alone it was hardly better than predicting no change. Barriers for electrons failed the same check (1.6 eV off, no better than no change), and oxynitrides, the interface's own dipole and the other properties are unchecked.", "properties": {"barrier for holes": {"bar": "missed, with an error in a change of 0.63 eV, where 0.5 was allowed and predicting no change gives 1.03", "least_change_taken_as_resolved": "0.65 eV"}}, "failed": {"barrier for electrons": "an error in a change of 1.63 eV, against a bar of 0.50 and 1.60 for predicting no change"}}, "known_limit": "Against 12 measured cases on GaN and SiC, ten of this method's conduction edges were within about 0.8 eV, as often high as low. MgO's was about 3 eV too low, and that of an oxide of Al and Ti 1.5 eV too high. So a change in the barrier for electrons between insulators was no better than predicting none.", "caveats": ["By our own rule, a cell is partly crystallised if its cations' strongest Bragg peak is over half a perfect crystal's. Glassy ones have 0.15 to 0.4 of it, and some lie between.", "The hybrid's gaps of these glasses can miss those of real films by about 2 eV either way. Silica's is 9.9 eV against a measured 8.9 (Afanas'ev and Stesmans, 2000), and MgO's barriers on GaN are 2.3 eV for holes and 0.1 for electrons, against a measured 1.2 and 2.8 (Supardan and colleagues, 2019)."], "against_photoemission": "This very pair wasn't compared. In the check's SiO₂ on GaN, the barrier for holes is within 0.1 eV of the median of 2 series of measurements (whose values span 1.2 eV). This design may miss by another amount.", "quench_ps": 13.8, "partly_crystallised": false, "strongest_bragg_peak_of_the_cations": 0.196, "barriers_ev": {"electrons": 2.324, "holes": 1.983}, "r2scan_gap_at_one_k_point_ev": 2.233, "largest_force_left_ev_angstrom": 0.055, "structure_from_learned_potential": {"lattice_angstrom": [[9.567, 5.524, 0.0], [-9.567, 5.524, 0.0], [0.0, 0.0, 47.03]], "sites_fractional": [["Ga", 0.9987, 0.4991, 0.5961], ["Ga", 0.1646, 0.8277, 0.5971], ["Ga", 0.0004, 0.9976, 0.5969], ["Ga", 0.1628, 0.3293, 0.5969], ["Ga", 0.3297, 0.6637, 0.5938], ["Ga", 0.3323, 0.1694, 0.5984], ["Ga", 0.4943, 0.5015, 0.596], ["Ga", 0.6658, 0.8352, 0.5946], ["Ga", 0.501, 0.0004, 0.5988], ["Ga", 0.671, 0.34, 0.5979], ["Ga", 0.8303, 0.667, 0.5932], ["Ga", 0.8317, 0.1657, 0.5975], ["N", 0.1641, 0.6663, 0.5814], ["N", 0.3328, 0.9986, 0.5855], ["N", 0.1661, 0.1645, 0.5829], ["N", 0.3269, 0.4958, 0.5815], ["N", 0.4975, 0.8349, 0.5829], ["N", 0.5006, 0.3355, 0.5843], ["N", 0.6623, 0.6674, 0.5818], ["N", 0.8353, 0.0005, 0.5828], ["N", 0.6639, 0.1683, 0.5842], ["N", 0.8346, 0.5015, 0.5818], ["N", 0.0018, 0.8322, 0.5826], ["N", 0.9962, 0.3304, 0.5835], ["Ga", 0.1657, 0.6667, 0.5408], ["Ga", 0.3336, 0.9999, 0.5425], ["Ga", 0.1669, 0.1666, 0.5417], ["Ga", 0.3322, 0.4988, 0.5408], ["Ga", 0.4996, 0.8342, 0.5412], ["Ga", 0.5003, 0.3335, 0.5422], ["Ga", 0.6655, 0.6666, 0.5407], ["Ga", 0.8344, 0.0007, 0.5414], ["Ga", 0.6663, 0.1671, 0.5422], ["Ga", 0.8336, 0.4995, 0.5409], ["Ga", 0.001, 0.8338, 0.5412], ["Ga", 0.9997, 0.3328, 0.5418], ["N", 0.0, 0.5, 0.5278], ["N", 0.1667, 0.8333, 0.5278], ["N", 0.0, 0.0, 0.5278], ["N", 0.1667, 0.3333, 0.5278], ["N", 0.3333, 0.6667, 0.5278], ["N", 0.3333, 0.1667, 0.5278], ["N", 0.5, 0.5, 0.5278], ["N", 0.6667, 0.8333, 0.5278], ["N", 0.5, 0.0, 0.5278], ["N", 0.6667, 0.3333, 0.5278], ["N", 0.8333, 0.6667, 0.5278], ["N", 0.8333, 0.1667, 0.5278], ["Ga", 0.0, 0.5, 0.4861], ["Ga", 0.1667, 0.8333, 0.4861], ["Ga", 0.0, 0.0, 0.4861], ["Ga", 0.1667, 0.3333, 0.4861], ["Ga", 0.3333, 0.6667, 0.4861], ["Ga", 0.3333, 0.1667, 0.4861], ["Ga", 0.5, 0.5, 0.4861], ["Ga", 0.6667, 0.8333, 0.4861], ["Ga", 0.5, 0.0, 0.4861], ["Ga", 0.6667, 0.3333, 0.4861], ["Ga", 0.8333, 0.6667, 0.4861], ["Ga", 0.8333, 0.1667, 0.4861], ["N", 0.1667, 0.6667, 0.4725], ["N", 0.3333, 1.0, 0.4725], ["N", 0.1667, 0.1667, 0.4725], ["N", 0.3333, 0.5, 0.4725], ["N", 0.5, 0.8333, 0.4725], ["N", 0.5, 0.3333, 0.4725], ["N", 0.6667, 0.6667, 0.4725], ["N", 0.8333, 1.0, 0.4725], ["N", 0.6667, 0.1667, 0.4725], ["N", 0.8333, 0.5, 0.4725], ["N", 0.0, 0.8333, 0.4725], ["N", 1.0, 0.3333, 0.4725], ["Ga", 0.1667, 0.6667, 0.4309], ["Ga", 0.3333, 1.0, 0.4309], ["Ga", 0.1667, 0.1667, 0.4309], ["Ga", 0.3333, 0.5, 0.4309], ["Ga", 0.5, 0.8333, 0.4309], ["Ga", 0.5, 0.3333, 0.4309], ["Ga", 0.6667, 0.6667, 0.4309], ["Ga", 0.8333, 1.0, 0.4309], ["Ga", 0.6667, 0.1667, 0.4309], ["Ga", 0.8333, 0.5, 0.4309], ["Ga", 0.0, 0.8333, 0.4309], ["Ga", 1.0, 0.3333, 0.4309], ["N", 0.0, 0.5, 0.4173], ["N", 0.1667, 0.8333, 0.4173], ["N", 0.0, 0.0, 0.4173], ["N", 0.1667, 0.3333, 0.4173], ["N", 0.3333, 0.6667, 0.4173], ["N", 0.3333, 0.1667, 0.4173], ["N", 0.5, 0.5, 0.4173], ["N", 0.6667, 0.8333, 0.4173], ["N", 0.5, 0.0, 0.4173], ["N", 0.6667, 0.3333, 0.4173], ["N", 0.8333, 0.6667, 0.4173], ["N", 0.8333, 0.1667, 0.4173], ["Ga", 0.0, 0.5, 0.3757], ["Ga", 0.1667, 0.8333, 0.3757], ["Ga", 0.0, 0.0, 0.3757], ["Ga", 0.1667, 0.3333, 0.3757], ["Ga", 0.3333, 0.6667, 0.3757], ["Ga", 0.3333, 0.1667, 0.3757], ["Ga", 0.5, 0.5, 0.3757], ["Ga", 0.6667, 0.8333, 0.3757], ["Ga", 0.5, 0.0, 0.3757], ["Ga", 0.6667, 0.3333, 0.3757], ["Ga", 0.8333, 0.6667, 0.3757], ["Ga", 0.8333, 0.1667, 0.3757], ["N", 0.1667, 0.6667, 0.3621], ["N", 0.3333, 1.0, 0.3621], ["N", 0.1667, 0.1667, 0.3621], ["N", 0.3333, 0.5, 0.3621], ["N", 0.5, 0.8333, 0.3621], ["N", 0.5, 0.3333, 0.3621], ["N", 0.6667, 0.6667, 0.3621], ["N", 0.8333, 1.0, 0.3621], ["N", 0.6667, 0.1667, 0.3621], ["N", 0.8333, 0.5, 0.3621], ["N", 0.0, 0.8333, 0.3621], ["N", 1.0, 0.3333, 0.3621], ["H", 0.3333, 1.0, 0.3404], ["H", 0.1667, 0.1667, 0.3404], ["H", 0.3333, 0.5, 0.3404], ["H", 0.5, 0.8333, 0.3404], ["H", 0.6667, 0.6667, 0.3404], ["H", 0.6667, 0.1667, 0.3404], ["H", 0.8333, 0.5, 0.3404], ["H", 0.0, 0.8333, 0.3404], ["H", 1.0, 0.3333, 0.3404], ["Ga", 0.9991, 0.499, 0.0016], ["Ga", 0.1683, 0.8335, 0.0029], ["Ga", 0.9998, 0.9927, 0.9991], ["Ga", 0.1667, 0.3326, 0.0007], ["Ga", 0.3335, 0.6643, 0.9977], ["Ga", 0.3315, 0.1683, 0.0013], ["Ga", 0.5017, 0.5013, 0.0007], ["Ga", 0.667, 0.8314, 0.9991], ["Ga", 0.4985, 0.9982, 0.9995], ["Ga", 0.6665, 0.3267, 0.0017], ["Ga", 0.8358, 0.6759, 0.9998], ["Ga", 0.8335, 0.1612, 0.9996], ["N", 0.168, 0.6624, 0.0135], ["N", 0.3361, 0.0037, 0.014], ["N", 0.167, 0.1681, 0.0149], ["N", 0.3336, 0.5002, 0.013], ["N", 0.4967, 0.8304, 0.0128], ["N", 0.5026, 0.3335, 0.0134], ["N", 0.6656, 0.6669, 0.0144], ["N", 0.8345, 0.9962, 0.0134], ["N", 0.6668, 0.1607, 0.0141], ["N", 0.8327, 0.5019, 0.0131], ["N", 0.004, 0.8331, 0.0158], ["N", 0.9983, 0.3313, 0.0132], ["Ga", 0.1676, 0.6659, 0.0552], ["Ga", 0.3342, 0.001, 0.0554], ["Ga", 0.1663, 0.1665, 0.0555], ["Ga", 0.3334, 0.5006, 0.0548], ["Ga", 0.4995, 0.8326, 0.0545], ["Ga", 0.5002, 0.3336, 0.0553], ["Ga", 0.667, 0.6674, 0.0553], ["Ga", 0.8338, 0.999, 0.0547], ["Ga", 0.6667, 0.165, 0.0554], ["Ga", 0.8335, 0.5012, 0.0551], ["Ga", 0.0002, 0.8338, 0.056], ["Ga", 0.9997, 0.3323, 0.0551], ["N", 0.0, 0.5, 0.0688], ["N", 0.1667, 0.8333, 0.0688], ["N", 0.0, 0.0, 0.0688], ["N", 0.1667, 0.3333, 0.0688], ["N", 0.3333, 0.6667, 0.0688], ["N", 0.3333, 0.1667, 0.0688], ["N", 0.5, 0.5, 0.0688], ["N", 0.6667, 0.8333, 0.0688], ["N", 0.5, 0.0, 0.0688], ["N", 0.6667, 0.3333, 0.0688], ["N", 0.8333, 0.6667, 0.0688], ["N", 0.8333, 0.1667, 0.0688], ["Ga", 0.0, 0.5, 0.1104], ["Ga", 0.1667, 0.8333, 0.1104], ["Ga", 0.0, 0.0, 0.1104], ["Ga", 0.1667, 0.3333, 0.1104], ["Ga", 0.3333, 0.6667, 0.1104], ["Ga", 0.3333, 0.1667, 0.1104], ["Ga", 0.5, 0.5, 0.1104], ["Ga", 0.6667, 0.8333, 0.1104], ["Ga", 0.5, 0.0, 0.1104], ["Ga", 0.6667, 0.3333, 0.1104], ["Ga", 0.8333, 0.6667, 0.1104], ["Ga", 0.8333, 0.1667, 0.1104], ["N", 0.1667, 0.6667, 0.1241], ["N", 0.3333, 1.0, 0.1241], ["N", 0.1667, 0.1667, 0.1241], ["N", 0.3333, 0.5, 0.1241], ["N", 0.5, 0.8333, 0.1241], ["N", 0.5, 0.3333, 0.1241], ["N", 0.6667, 0.6667, 0.1241], ["N", 0.8333, 1.0, 0.1241], ["N", 0.6667, 0.1667, 0.1241], ["N", 0.8333, 0.5, 0.1241], ["N", 0.0, 0.8333, 0.1241], ["N", 1.0, 0.3333, 0.1241], ["Ga", 0.1667, 0.6667, 0.1657], ["Ga", 0.3333, 1.0, 0.1657], ["Ga", 0.1667, 0.1667, 0.1657], ["Ga", 0.3333, 0.5, 0.1657], ["Ga", 0.5, 0.8333, 0.1657], ["Ga", 0.5, 0.3333, 0.1657], ["Ga", 0.6667, 0.6667, 0.1657], ["Ga", 0.8333, 1.0, 0.1657], ["Ga", 0.6667, 0.1667, 0.1657], ["Ga", 0.8333, 0.5, 0.1657], ["Ga", 0.0, 0.8333, 0.1657], ["Ga", 1.0, 0.3333, 0.1657], ["N", 0.0, 0.5, 0.1793], ["N", 0.1667, 0.8333, 0.1793], ["N", 0.0, 0.0, 0.1793], ["N", 0.1667, 0.3333, 0.1793], ["N", 0.3333, 0.6667, 0.1793], ["N", 0.3333, 0.1667, 0.1793], ["N", 0.5, 0.5, 0.1793], ["N", 0.6667, 0.8333, 0.1793], ["N", 0.5, 0.0, 0.1793], ["N", 0.6667, 0.3333, 0.1793], ["N", 0.8333, 0.6667, 0.1793], ["N", 0.8333, 0.1667, 0.1793], ["Ga", 0.0, 0.5, 0.2209], ["Ga", 0.1667, 0.8333, 0.2209], ["Ga", 0.0, 0.0, 0.2209], ["Ga", 0.1667, 0.3333, 0.2209], ["Ga", 0.3333, 0.6667, 0.2209], ["Ga", 0.3333, 0.1667, 0.2209], ["Ga", 0.5, 0.5, 0.2209], ["Ga", 0.6667, 0.8333, 0.2209], ["Ga", 0.5, 0.0, 0.2209], ["Ga", 0.6667, 0.3333, 0.2209], ["Ga", 0.8333, 0.6667, 0.2209], ["Ga", 0.8333, 0.1667, 0.2209], ["N", 0.1667, 0.6667, 0.2345], ["N", 0.3333, 1.0, 0.2345], ["N", 0.1667, 0.1667, 0.2345], ["N", 0.3333, 0.5, 0.2345], ["N", 0.5, 0.8333, 0.2345], ["N", 0.5, 0.3333, 0.2345], ["N", 0.6667, 0.6667, 0.2345], ["N", 0.8333, 1.0, 0.2345], ["N", 0.6667, 0.1667, 0.2345], ["N", 0.8333, 0.5, 0.2345], ["N", 0.0, 0.8333, 0.2345], ["N", 1.0, 0.3333, 0.2345], ["H", 0.3333, 1.0, 0.2562], ["H", 0.1667, 0.1667, 0.2562], ["H", 0.3333, 0.5, 0.2562], ["H", 0.5, 0.8333, 0.2562], ["H", 0.6667, 0.6667, 0.2562], ["H", 0.6667, 0.1667, 0.2562], ["H", 0.8333, 0.5, 0.2562], ["H", 0.0, 0.8333, 0.2562], ["H", 1.0, 0.3333, 0.2562], ["Sc", 0.2031, 0.6905, 0.8763], ["O", 0.7907, 0.9333, 0.7322], ["Si", 0.0787, 0.1496, 0.8888], ["O", 0.1283, 0.4903, 0.8917], ["Sc", 0.6007, 0.4701, 0.8345], ["O", 0.5125, 0.5749, 0.8194], ["O", 0.6589, 0.0043, 0.9175], ["O", 0.2943, 0.4871, 0.7314], ["O", 0.8759, 0.7887, 0.8397], ["O", 0.4417, 0.351, 0.7285], ["O", 0.8108, 0.6704, 0.6323], ["Sc", 0.4542, 0.9443, 0.7545], ["O", 0.9469, 0.2898, 0.7766], ["Sc", 0.6173, 0.6836, 0.6597], ["O", 0.2894, 0.9784, 0.9196], ["O", 0.9048, 0.6126, 0.6744], ["O", 0.3953, 0.7146, 0.7967], ["Si", 0.6611, 0.798, 0.748], ["Si", 0.0296, 0.888, 0.8548], ["O", 0.3258, 0.6597, 0.9571], ["O", 0.8372, 0.1407, 0.9608], ["Si", 0.1823, 0.1106, 0.7607], ["O", 0.1074, 1.0, 0.8284], ["O", 0.1856, 0.1928, 0.9158], ["Si", 0.8687, 0.818, 0.9362], ["O", 0.7421, 0.5273, 0.8058], ["Sc", 0.7838, 0.5755, 0.7637], ["O", 0.8193, 0.4127, 0.9138], ["O", 0.1734, 0.2547, 0.8633], ["O", 0.8089, 0.8073, 0.6857], ["O", 0.2958, 0.6483, 0.6323], ["O", 0.3489, 0.8346, 0.8417], ["O", 0.16, 0.7308, 0.7998], ["O", 0.9396, 0.764, 0.7854], ["O", 0.8449, 0.2373, 0.8504], ["O", 0.5077, 0.1981, 0.6936], ["O", 0.6935, 0.421, 0.7304], ["O", 0.1681, 0.3174, 0.6357], ["O", 0.647, 0.5206, 0.6729], ["Sc", 0.011, 0.8349, 0.6615], ["O", 0.6703, 0.6601, 0.7416], ["O", 0.9296, 0.5197, 0.7721], ["O", 0.5233, 0.0018, 0.641], ["O", 0.2121, 0.5808, 0.84], ["Si", 0.7591, 0.0006, 0.9423], ["O", 0.7224, 0.2724, 0.7977], ["O", 0.0786, 0.771, 0.8594], ["O", 0.0332, 0.0814, 0.7773], ["O", 0.8635, 0.9563, 0.9276], ["Si", 0.6415, 0.5485, 0.9407], ["O", 0.4563, 0.2725, 0.8284], ["O", 0.16, 0.792, 0.6388], ["Sc", 0.0616, 0.3701, 0.8519], ["O", 0.2706, 0.3328, 0.6864], ["O", 0.6548, 0.8546, 0.6341], ["O", 0.1766, 0.9685, 0.7533], ["O", 0.5995, 0.0338, 0.8605], ["Si", 0.8164, 0.4264, 0.9484], ["O", 0.8507, 0.8029, 0.9707], ["O", 0.8021, 0.1333, 0.6357], ["Si", 0.299, 0.3516, 0.7204], ["O", 0.582, 0.8261, 0.8368], ["Si", 0.2719, 0.7083, 0.8169], ["Sc", 0.3385, 0.6644, 0.7145], ["Sc", 0.7757, 0.6153, 0.7067], ["Sc", 0.3804, 0.0697, 0.6649], ["O", 0.3051, 0.1914, 0.7844], ["O", 0.4256, 0.7909, 0.8891], ["O", 0.0724, 0.0527, 0.9635], ["Sc", 0.9532, 0.645, 0.8182], ["O", 0.681, 0.2922, 0.9623], ["O", 0.5047, 0.0198, 0.795], ["Si", 0.4926, 0.8691, 0.8589], ["Si", 0.9908, 0.1897, 0.7929], ["O", 0.3401, 0.2054, 0.9607], ["O", 0.7788, 0.549, 0.9568], ["O", 0.8515, 0.0642, 0.8088], ["O", 0.0194, 0.517, 0.6347], ["O", 0.698, 0.4608, 0.8691], ["O", 0.4739, 0.9975, 0.9599], ["O", 0.1979, 0.6186, 0.6803], ["Si", 0.5409, 0.2827, 0.7231], ["Sc", 0.7005, 0.1057, 0.8218], ["O", 0.6958, 0.9743, 0.6825], ["O", 0.9733, 0.4718, 0.9601], ["Si", 0.1894, 0.1959, 0.9499], ["Sc", 0.4576, 0.14, 0.9354], ["Sc", 0.2479, 0.2088, 0.8259], ["O", 0.7225, 0.6899, 0.9223], ["O", 0.1812, 0.2095, 0.7359], ["Sc", 0.0995, 0.7661, 0.7566], ["O", 0.9533, 0.1829, 0.8941], ["O", 0.7166, 0.3869, 0.6355], ["Sc", 0.1408, 0.152, 0.6623], ["O", 0.6364, 0.8658, 0.9607], ["O", 0.5755, 0.4104, 0.9202], ["Si", 0.8895, 0.3865, 0.7918], ["O", 0.3332, 0.1691, 0.6374], ["O", 0.5251, 0.8114, 0.7406], ["O", 0.1792, 0.3338, 0.9604], ["O", 0.1168, 0.2883, 0.8141], ["Si", 0.1553, 0.8386, 0.9321], ["O", 0.1588, 0.821, 0.9653], ["O", 0.0323, 0.987, 0.8805], ["O", 0.4619, 0.648, 0.6841], ["Si", 0.5372, 0.7209, 0.8089], ["Sc", 0.4622, 0.8416, 0.9349], ["Si", 0.6707, 0.9987, 0.649], ["Sc", 0.503, 0.1968, 0.7909], ["Si", 0.1597, 0.6439, 0.6483], ["O", 0.6687, 0.8036, 0.7851], ["Sc", 0.8997, 0.8973, 0.8037], ["O", 0.4768, 0.5382, 0.6333], ["O", 0.1729, 0.7096, 0.9187], ["O", 0.5264, 0.5348, 0.9624], ["Si", 0.6684, 0.3766, 0.8974], ["Si", 0.7721, 0.5307, 0.6522], ["O", 0.5898, 0.2079, 0.8995], ["Sc", 0.7603, 0.1636, 0.8879], ["O", 0.9622, 0.4597, 0.822], ["O", 0.0157, 0.9798, 0.6353], ["O", 0.1822, 0.9912, 0.6787], ["O", 0.0009, 0.8114, 0.9235], ["Sc", 0.1511, 0.5197, 0.9335], ["O", 0.5091, 0.1607, 0.748], ["O", 0.2811, 0.7909, 0.739], ["O", 0.9327, 0.6898, 0.7327], ["Sc", 0.3081, 0.4918, 0.6577], ["O", 0.9745, 0.0816, 0.6888], ["Si", 0.8255, 0.9584, 0.6973]]}, "structure_after_r2scan": {"lattice_angstrom": [[9.567, 5.524, 0.0], [-9.567, 5.524, 0.0], [0.0, 0.0, 47.03]], "sites_fractional": [["Ga", 0.9999, 0.4997, 0.596], ["Ga", 0.1652, 0.8281, 0.5971], ["Ga", 0.0012, 0.9981, 0.5969], ["Ga", 0.1639, 0.3297, 0.5969], ["Ga", 0.3304, 0.6641, 0.594], ["Ga", 0.3331, 0.1696, 0.5983], ["Ga", 0.4954, 0.5023, 0.5962], ["Ga", 0.6665, 0.8355, 0.5945], ["Ga", 0.5017, 0.001, 0.5987], ["Ga", 0.672, 0.3407, 0.5976], ["Ga", 0.8312, 0.6675, 0.5933], ["Ga", 0.8323, 0.166, 0.5973], ["N", 0.1652, 0.6669, 0.5814], ["N", 0.3336, 0.999, 0.5854], ["N", 0.1669, 0.1649, 0.5829], ["N", 0.328, 0.4968, 0.5816], ["N", 0.4981, 0.8353, 0.5829], ["N", 0.5015, 0.3363, 0.5842], ["N", 0.6634, 0.6681, 0.5819], ["N", 0.8359, 0.0008, 0.5827], ["N", 0.6646, 0.1689, 0.5841], ["N", 0.8358, 0.5024, 0.5817], ["N", 0.0026, 0.8327, 0.5827], ["N", 0.9971, 0.331, 0.5835], ["Ga", 0.1659, 0.6668, 0.5408], ["Ga", 0.3336, 0.9999, 0.5425], ["Ga", 0.167, 0.1666, 0.5418], ["Ga", 0.3323, 0.4989, 0.5409], ["Ga", 0.4995, 0.8342, 0.5413], ["Ga", 0.5003, 0.3337, 0.5422], ["Ga", 0.6656, 0.6666, 0.5408], ["Ga", 0.8346, 0.0008, 0.5414], ["Ga", 0.6663, 0.1671, 0.5422], ["Ga", 0.8338, 0.4998, 0.541], ["Ga", 0.0012, 0.8339, 0.5413], ["Ga", 0.9998, 0.3329, 0.5418], ["N", 0.0, 0.5, 0.5278], ["N", 0.1667, 0.8333, 0.5278], ["N", 0.0, 0.0, 0.5278], ["N", 0.1667, 0.3333, 0.5278], ["N", 0.3333, 0.6667, 0.5278], ["N", 0.3333, 0.1667, 0.5278], ["N", 0.5, 0.5, 0.5278], ["N", 0.6667, 0.8333, 0.5278], ["N", 0.5, 0.0, 0.5278], ["N", 0.6667, 0.3333, 0.5278], ["N", 0.8333, 0.6667, 0.5278], ["N", 0.8333, 0.1667, 0.5278], ["Ga", 0.0, 0.5, 0.4861], ["Ga", 0.1667, 0.8333, 0.4861], ["Ga", 0.0, 0.0, 0.4861], ["Ga", 0.1667, 0.3333, 0.4861], ["Ga", 0.3333, 0.6667, 0.4861], ["Ga", 0.3333, 0.1667, 0.4861], ["Ga", 0.5, 0.5, 0.4861], ["Ga", 0.6667, 0.8333, 0.4861], ["Ga", 0.5, 0.0, 0.4861], ["Ga", 0.6667, 0.3333, 0.4861], ["Ga", 0.8333, 0.6667, 0.4861], ["Ga", 0.8333, 0.1667, 0.4861], ["N", 0.1667, 0.6667, 0.4725], ["N", 0.3333, 1.0, 0.4725], ["N", 0.1667, 0.1667, 0.4725], ["N", 0.3333, 0.5, 0.4725], ["N", 0.5, 0.8333, 0.4725], ["N", 0.5, 0.3333, 0.4725], ["N", 0.6667, 0.6667, 0.4725], ["N", 0.8333, 1.0, 0.4725], ["N", 0.6667, 0.1667, 0.4725], ["N", 0.8333, 0.5, 0.4725], ["N", 0.0, 0.8333, 0.4725], ["N", 1.0, 0.3333, 0.4725], ["Ga", 0.1667, 0.6667, 0.4309], ["Ga", 0.3333, 1.0, 0.4309], ["Ga", 0.1667, 0.1667, 0.4309], ["Ga", 0.3333, 0.5, 0.4309], ["Ga", 0.5, 0.8333, 0.4309], ["Ga", 0.5, 0.3333, 0.4309], ["Ga", 0.6667, 0.6667, 0.4309], ["Ga", 0.8333, 1.0, 0.4309], ["Ga", 0.6667, 0.1667, 0.4309], ["Ga", 0.8333, 0.5, 0.4309], ["Ga", 0.0, 0.8333, 0.4309], ["Ga", 1.0, 0.3333, 0.4309], ["N", 0.0, 0.5, 0.4173], ["N", 0.1667, 0.8333, 0.4173], ["N", 0.0, 0.0, 0.4173], ["N", 0.1667, 0.3333, 0.4173], ["N", 0.3333, 0.6667, 0.4173], ["N", 0.3333, 0.1667, 0.4173], ["N", 0.5, 0.5, 0.4173], ["N", 0.6667, 0.8333, 0.4173], ["N", 0.5, 0.0, 0.4173], ["N", 0.6667, 0.3333, 0.4173], ["N", 0.8333, 0.6667, 0.4173], ["N", 0.8333, 0.1667, 0.4173], ["Ga", 0.0, 0.5, 0.3757], ["Ga", 0.1667, 0.8333, 0.3757], ["Ga", 0.0, 0.0, 0.3757], ["Ga", 0.1667, 0.3333, 0.3757], ["Ga", 0.3333, 0.6667, 0.3757], ["Ga", 0.3333, 0.1667, 0.3757], ["Ga", 0.5, 0.5, 0.3757], ["Ga", 0.6667, 0.8333, 0.3757], ["Ga", 0.5, 0.0, 0.3757], ["Ga", 0.6667, 0.3333, 0.3757], ["Ga", 0.8333, 0.6667, 0.3757], ["Ga", 0.8333, 0.1667, 0.3757], ["N", 0.1667, 0.6667, 0.3621], ["N", 0.3333, 1.0, 0.3621], ["N", 0.1667, 0.1667, 0.3621], ["N", 0.3333, 0.5, 0.3621], ["N", 0.5, 0.8333, 0.3621], ["N", 0.5, 0.3333, 0.3621], ["N", 0.6667, 0.6667, 0.3621], ["N", 0.8333, 1.0, 0.3621], ["N", 0.6667, 0.1667, 0.3621], ["N", 0.8333, 0.5, 0.3621], ["N", 0.0, 0.8333, 0.3621], ["N", 1.0, 0.3333, 0.3621], ["H", 0.3333, 1.0, 0.3404], ["H", 0.1667, 0.1667, 0.3404], ["H", 0.3333, 0.5, 0.3404], ["H", 0.5, 0.8333, 0.3404], ["H", 0.6667, 0.6667, 0.3404], ["H", 0.6667, 0.1667, 0.3404], ["H", 0.8333, 0.5, 0.3404], ["H", 0.0, 0.8333, 0.3404], ["H", 1.0, 0.3333, 0.3404], ["Ga", 0.999, 0.4998, 0.0014], ["Ga", 0.1683, 0.8342, 0.0027], ["Ga", 0.0008, 0.9947, 0.9992], ["Ga", 0.1673, 0.3339, 0.0006], ["Ga", 0.334, 0.6654, 0.9975], ["Ga", 0.332, 0.1692, 0.0012], ["Ga", 0.5025, 0.5025, 0.0005], ["Ga", 0.6677, 0.8326, 0.999], ["Ga", 0.4988, 0.9991, 0.9993], ["Ga", 0.6665, 0.3275, 0.0016], ["Ga", 0.8361, 0.6776, 0.9997], ["Ga", 0.8338, 0.1621, 0.9996], ["N", 0.1682, 0.6632, 0.0133], ["N", 0.3361, 0.0043, 0.0139], ["N", 0.1681, 0.1696, 0.0149], ["N", 0.3345, 0.5013, 0.0129], ["N", 0.4974, 0.8314, 0.0127], ["N", 0.5028, 0.3344, 0.0133], ["N", 0.666, 0.6679, 0.0144], ["N", 0.8349, 0.9973, 0.0134], ["N", 0.6674, 0.1618, 0.014], ["N", 0.8328, 0.503, 0.0129], ["N", 0.0044, 0.8345, 0.0157], ["N", 0.9989, 0.3323, 0.0131], ["Ga", 0.1676, 0.666, 0.0551], ["Ga", 0.3342, 0.0011, 0.0554], ["Ga", 0.1665, 0.1668, 0.0555], ["Ga", 0.3335, 0.5007, 0.0548], ["Ga", 0.4994, 0.8327, 0.0544], ["Ga", 0.5002, 0.3337, 0.0552], ["Ga", 0.6669, 0.6676, 0.0553], ["Ga", 0.8337, 0.9991, 0.0547], ["Ga", 0.6667, 0.1651, 0.0553], ["Ga", 0.8334, 0.5013, 0.055], ["Ga", 0.0002, 0.834, 0.0559], ["Ga", 0.9997, 0.3325, 0.0551], ["N", 0.0, 0.5, 0.0688], ["N", 0.1667, 0.8333, 0.0688], ["N", 0.0, 0.0, 0.0688], ["N", 0.1667, 0.3333, 0.0688], ["N", 0.3333, 0.6667, 0.0688], ["N", 0.3333, 0.1667, 0.0688], ["N", 0.5, 0.5, 0.0688], ["N", 0.6667, 0.8333, 0.0688], ["N", 0.5, 0.0, 0.0688], ["N", 0.6667, 0.3333, 0.0688], ["N", 0.8333, 0.6667, 0.0688], ["N", 0.8333, 0.1667, 0.0688], ["Ga", 0.0, 0.5, 0.1104], ["Ga", 0.1667, 0.8333, 0.1104], ["Ga", 0.0, 0.0, 0.1104], ["Ga", 0.1667, 0.3333, 0.1104], ["Ga", 0.3333, 0.6667, 0.1104], ["Ga", 0.3333, 0.1667, 0.1104], ["Ga", 0.5, 0.5, 0.1104], ["Ga", 0.6667, 0.8333, 0.1104], ["Ga", 0.5, 0.0, 0.1104], ["Ga", 0.6667, 0.3333, 0.1104], ["Ga", 0.8333, 0.6667, 0.1104], ["Ga", 0.8333, 0.1667, 0.1104], ["N", 0.1667, 0.6667, 0.1241], ["N", 0.3333, 1.0, 0.1241], ["N", 0.1667, 0.1667, 0.1241], ["N", 0.3333, 0.5, 0.1241], ["N", 0.5, 0.8333, 0.1241], ["N", 0.5, 0.3333, 0.1241], ["N", 0.6667, 0.6667, 0.1241], ["N", 0.8333, 1.0, 0.1241], ["N", 0.6667, 0.1667, 0.1241], ["N", 0.8333, 0.5, 0.1241], ["N", 0.0, 0.8333, 0.1241], ["N", 1.0, 0.3333, 0.1241], ["Ga", 0.1667, 0.6667, 0.1657], ["Ga", 0.3333, 1.0, 0.1657], ["Ga", 0.1667, 0.1667, 0.1657], ["Ga", 0.3333, 0.5, 0.1657], ["Ga", 0.5, 0.8333, 0.1657], ["Ga", 0.5, 0.3333, 0.1657], ["Ga", 0.6667, 0.6667, 0.1657], ["Ga", 0.8333, 1.0, 0.1657], ["Ga", 0.6667, 0.1667, 0.1657], ["Ga", 0.8333, 0.5, 0.1657], ["Ga", 0.0, 0.8333, 0.1657], ["Ga", 1.0, 0.3333, 0.1657], ["N", 0.0, 0.5, 0.1793], ["N", 0.1667, 0.8333, 0.1793], ["N", 0.0, 0.0, 0.1793], ["N", 0.1667, 0.3333, 0.1793], ["N", 0.3333, 0.6667, 0.1793], ["N", 0.3333, 0.1667, 0.1793], ["N", 0.5, 0.5, 0.1793], ["N", 0.6667, 0.8333, 0.1793], ["N", 0.5, 0.0, 0.1793], ["N", 0.6667, 0.3333, 0.1793], ["N", 0.8333, 0.6667, 0.1793], ["N", 0.8333, 0.1667, 0.1793], ["Ga", 0.0, 0.5, 0.2209], ["Ga", 0.1667, 0.8333, 0.2209], ["Ga", 0.0, 0.0, 0.2209], ["Ga", 0.1667, 0.3333, 0.2209], ["Ga", 0.3333, 0.6667, 0.2209], ["Ga", 0.3333, 0.1667, 0.2209], ["Ga", 0.5, 0.5, 0.2209], ["Ga", 0.6667, 0.8333, 0.2209], ["Ga", 0.5, 0.0, 0.2209], ["Ga", 0.6667, 0.3333, 0.2209], ["Ga", 0.8333, 0.6667, 0.2209], ["Ga", 0.8333, 0.1667, 0.2209], ["N", 0.1667, 0.6667, 0.2345], ["N", 0.3333, 1.0, 0.2345], ["N", 0.1667, 0.1667, 0.2345], ["N", 0.3333, 0.5, 0.2345], ["N", 0.5, 0.8333, 0.2345], ["N", 0.5, 0.3333, 0.2345], ["N", 0.6667, 0.6667, 0.2345], ["N", 0.8333, 1.0, 0.2345], ["N", 0.6667, 0.1667, 0.2345], ["N", 0.8333, 0.5, 0.2345], ["N", 0.0, 0.8333, 0.2345], ["N", 1.0, 0.3333, 0.2345], ["H", 0.3333, 1.0, 0.2562], ["H", 0.1667, 0.1667, 0.2562], ["H", 0.3333, 0.5, 0.2562], ["H", 0.5, 0.8333, 0.2562], ["H", 0.6667, 0.6667, 0.2562], ["H", 0.6667, 0.1667, 0.2562], ["H", 0.8333, 0.5, 0.2562], ["H", 0.0, 0.8333, 0.2562], ["H", 1.0, 0.3333, 0.2562], ["Sc", 0.201, 0.6907, 0.8766], ["O", 0.7897, 0.9336, 0.7322], ["Si", 0.0772, 0.1509, 0.8892], ["O", 0.1287, 0.4903, 0.8918], ["Sc", 0.5967, 0.4732, 0.8353], ["O", 0.5085, 0.5771, 0.8195], ["O", 0.6578, 0.0055, 0.9175], ["O", 0.2942, 0.4874, 0.7314], ["O", 0.8735, 0.7878, 0.8401], ["O", 0.4393, 0.3486, 0.7287], ["O", 0.8122, 0.6717, 0.6323], ["Sc", 0.4508, 0.9419, 0.7554], ["O", 0.9429, 0.2903, 0.7771], ["Sc", 0.618, 0.6857, 0.6602], ["O", 0.2893, 0.974, 0.919], ["O", 0.9054, 0.6132, 0.6745], ["O", 0.392, 0.7171, 0.7966], ["Si", 0.6594, 0.7988, 0.748], ["Si", 0.027, 0.8876, 0.8552], ["O", 0.3252, 0.6618, 0.957], ["O", 0.8358, 0.1416, 0.9608], ["Si", 0.1788, 0.1105, 0.7608], ["O", 0.1029, 0.9985, 0.8284], ["O", 0.1862, 0.1925, 0.9158], ["Si", 0.8679, 0.819, 0.936], ["O", 0.7348, 0.5245, 0.8063], ["Sc", 0.7778, 0.5747, 0.7645], ["O", 0.8168, 0.4091, 0.9136], ["O", 0.1708, 0.2552, 0.8635], ["O", 0.809, 0.807, 0.6859], ["O", 0.2956, 0.6483, 0.6325], ["O", 0.3462, 0.8356, 0.8421], ["O", 0.156, 0.7315, 0.8004], ["O", 0.9334, 0.7614, 0.7858], ["O", 0.8437, 0.2332, 0.8503], ["O", 0.508, 0.1958, 0.6944], ["O", 0.6908, 0.4196, 0.731], ["O", 0.1704, 0.3179, 0.6355], ["O", 0.6479, 0.5218, 0.6729], ["Sc", 0.01, 0.8353, 0.6618], ["O", 0.6689, 0.6612, 0.7414], ["O", 0.9244, 0.5202, 0.7737], ["O", 0.5245, 0.0028, 0.6409], ["O", 0.2102, 0.5815, 0.84], ["Si", 0.7581, 0.0014, 0.9423], ["O", 0.7189, 0.2706, 0.7987], ["O", 0.0771, 0.7719, 0.8598], ["O", 0.0303, 0.082, 0.7774], ["O", 0.8612, 0.9564, 0.9274], ["Si", 0.6429, 0.5498, 0.9403], ["O", 0.4533, 0.276, 0.8286], ["O", 0.1595, 0.7928, 0.6385], ["Sc", 0.0598, 0.3705, 0.8518], ["O", 0.2707, 0.3328, 0.6865], ["O", 0.6554, 0.8548, 0.6339], ["O", 0.1703, 0.9674, 0.7532], ["O", 0.596, 0.0346, 0.861], ["Si", 0.815, 0.4247, 0.9482], ["O", 0.849, 0.8017, 0.9703], ["O", 0.8032, 0.1331, 0.6354], ["Si", 0.2978, 0.3512, 0.7206], ["O", 0.5796, 0.8294, 0.8367], ["Si", 0.2689, 0.7097, 0.8172], ["Sc", 0.3359, 0.6644, 0.7148], ["Sc", 0.774, 0.6122, 0.7071], ["Sc", 0.3813, 0.0706, 0.665], ["O", 0.3011, 0.1895, 0.7847], ["O", 0.4233, 0.7908, 0.8893], ["O", 0.069, 0.0538, 0.9633], ["Sc", 0.9479, 0.6428, 0.8187], ["O", 0.6784, 0.2922, 0.9621], ["O", 0.502, 0.0195, 0.7958], ["Si", 0.4899, 0.8703, 0.8593], ["Si", 0.9863, 0.1891, 0.7931], ["O", 0.3381, 0.203, 0.9606], ["O", 0.7799, 0.5492, 0.9559], ["O", 0.847, 0.0621, 0.8084], ["O", 0.0208, 0.5183, 0.6345], ["O", 0.7005, 0.459, 0.8686], ["O", 0.4732, 0.9979, 0.9599], ["O", 0.1975, 0.6243, 0.6807], ["Si", 0.5388, 0.2802, 0.7239], ["Sc", 0.6955, 0.1015, 0.822], ["O", 0.6965, 0.9736, 0.6823], ["O", 0.9716, 0.4694, 0.9599], ["Si", 0.1885, 0.1961, 0.9498], ["Sc", 0.4552, 0.1385, 0.9351], ["Sc", 0.2448, 0.2091, 0.8261], ["O", 0.7229, 0.6907, 0.9217], ["O", 0.1784, 0.2099, 0.7361], ["Sc", 0.0953, 0.7648, 0.7572], ["O", 0.9528, 0.1847, 0.895], ["O", 0.7169, 0.3888, 0.6352], ["Sc", 0.1413, 0.1523, 0.6623], ["O", 0.6359, 0.8663, 0.9606], ["O", 0.5752, 0.4133, 0.9194], ["Si", 0.885, 0.3852, 0.7929], ["O", 0.3345, 0.1686, 0.6372], ["O", 0.5235, 0.8123, 0.7403], ["O", 0.1796, 0.3348, 0.9602], ["O", 0.112, 0.2868, 0.8143], ["Si", 0.1529, 0.8369, 0.9319], ["O", 0.1557, 0.8209, 0.9651], ["O", 0.0295, 0.9885, 0.8805], ["O", 0.4601, 0.6487, 0.6842], ["Si", 0.534, 0.7231, 0.8088], ["Sc", 0.4621, 0.8425, 0.935], ["Si", 0.6718, 0.9992, 0.6489], ["Sc", 0.4996, 0.1966, 0.7918], ["Si", 0.1598, 0.6454, 0.6484], ["O", 0.664, 0.8036, 0.7849], ["Sc", 0.9008, 0.8993, 0.8042], ["O", 0.4787, 0.5409, 0.6334], ["O", 0.1644, 0.7044, 0.9187], ["O", 0.5278, 0.5348, 0.9621], ["Si", 0.6668, 0.3758, 0.8972], ["Si", 0.7729, 0.5317, 0.6523], ["O", 0.5858, 0.2073, 0.8993], ["Sc", 0.7597, 0.1642, 0.8879], ["O", 0.9584, 0.4588, 0.8231], ["O", 0.0174, 0.9807, 0.6352], ["O", 0.1836, 0.9919, 0.6785], ["O", 0.0007, 0.8147, 0.923], ["Sc", 0.1498, 0.5184, 0.9333], ["O", 0.5061, 0.1594, 0.749], ["O", 0.2788, 0.7911, 0.7397], ["O", 0.93, 0.6852, 0.7332], ["Sc", 0.3095, 0.492, 0.6577], ["O", 0.9749, 0.0804, 0.6888], ["Si", 0.8258, 0.9582, 0.6975]]}, "definitions": "The barrier for holes is the channel's valence edge less the insulator's, and that for electrons is the insulator's conduction edge less the channel's. By our own rule, the glass's valence edge passes over one filled level for every 20 anions, which in oxides usually puts it 0.2 to 0.7 eV under the highest, and with nitrogen can put it further. Its conduction edge passes over up to as many empty levels that are spread over fewer than ten atoms.", "run_times": ["r²SCAN and HSE06 on the channel's crystal (4 atoms): 11 s on 16 vCPUs (Intel Xeon).", "melt, quench and vibrations of the glass with PET-MAD, 6 runs (110 atoms): 1,724 to 2,504 s each on 4 vCPUs (AMD EPYC).", "r²SCAN relaxation of the glass in the DFT code, 6 runs (110 atoms): 144 to 370 s each on 16 vCPUs (AMD EPYC, Intel Xeon).", "levels of the glass in the DFT code, once with HSE06 and twice with dielectric-dependent PBE0, 6 runs (110 atoms): 204 to 1,012 s each on 16 vCPUs (AMD EPYC).", "melt and quench of the insulator on the channel with PET-MAD, 10 runs (298 atoms): 1,475 to 3,353 s each on 16 vCPUs (AMD EPYC).", "r²SCAN relaxation of the stack in the DFT code, 10 runs (388 atoms): 315 to 712 s each on 16 vCPUs (AMD EPYC, Intel Xeon)."]}